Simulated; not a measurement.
{"fragment": "AlH", "formula": "AlH", "face": "IrAl(110)", "about": "Part of a network of reactions for the thermal atomic layer deposition of IrAl on itself. The slab was cut from the crystal at rev-vdW-DF2's lattice (a = 3.006 Å), and is 6.5 Å thick, with its lowest 50% of atoms held and Al and Ir outermost. In rev-vdW-DF2 it had the lowest surface energy, by only 1 to 3%, of 8 endings of 5 low-index faces that aren't polar, each in its smallest cell, at chemical potentials midway between those of the film's equilibria with its two neighbouring solids. In rev-vdW-DF2's tests of this slab with Cl, CO and an adatom, a finer k-mesh than the energies' moved an energy of adsorption by up to 0.04 eV (2.2%), a wider cell (where the site was the same) by 0.02 eV (1.0%), and more held layers by 0.08 eV (4.1%), where the percentages are of those energies' mean size.", "method": "Plane-wave PAW DFT. rev-vdW-DF2 made the structures and vibrations, from starts that learned potentials proposed, and r²SCAN+rVV10, optB88-vdW and RPBE are single points on those structures. optB88-vdW is close kin to rev-vdW-DF2, so their agreement shows little, and RPBE has no dispersion, so it binds large fragments too weakly. A star marks what is adsorbed. Each fragment is alone in its cell on a clean face, where a film that grows is crowded and rough. Energies are electronic, with no zero-point energy unless they say so. The slab is Al32Ir32, with its lowest 32 atoms held, in a cell of 1.02 nm² by 22.5 Å, with a dipole correction. Its k-mesh is 2×2 shifted for structures and 3×3 for energies, which are extrapolated from a Gaussian smearing of 0.2 eV. Each energy had a search for lower electronic states. rev-vdW-DF2's also tested for a magnet, and the other methods have spin only where it found one. Free molecules and solids were relaxed in rev-vdW-DF2 too, in cells and meshes of their own, and each method has one cutoff for them and the slab. Atoms count as bonded within 1.22 times the sum of their covalent radii plus 0.1 Å, and hollows of different stacking aren't told apart. Wavenumbers are with the slab held still, so by the reduced mass the stretch of a bond to one of its atoms is too low, by up to about half where that atom is much the lighter.", "search": "The learned potential PET-MAD relaxed 32 starts, which were made by docking it at random sites. It then tried 16 changes to the lowest. Another learned potential relaxed 48 more starts. DFT relaxed 2 of the proposed structures.", "known_errors": ["Against 9 binding energies of H, O and small molecules on Ru, Rh and Ir, derived from measurements, the mean absolute error was 0.33 eV (29% of the mean size) in rev-vdW-DF2, 0.49 (43%) in r²SCAN+rVV10, 0.33 (29%) in optB88-vdW and 0.29 (25%) in RPBE. In rev-vdW-DF2, all of them were too strong. RPBE's error is mostly that of NH₃ and two alkanes, which it binds too weakly or not at all. In rev-vdW-DF2, 7 differences between them of over 0.2 eV (0.61 on average) were 25% off, and 100% had the right sign. So rev-vdW-DF2 missed our pass mark (0.2 eV and 25%, with differences under 50% off and 85% right in sign). Trends between faces are barely tested. No measured case had a halogen, a precursor or a large ligand, or was on Mo or a compound.", "In all 26 whole reactions that were checked against tabulated enthalpies (of metal halides, carbonyls and RuO₄), all four methods put the way from the gaseous precursor to the film too far uphill, by a mean 1.6 to 1.9 eV a molecule (47% to 57% of the mean size). Their spread doesn't show this error, and how it's shared among the steps is unknown.", "A random 75 early fragments were searched again, about three times as hard and from another seed. In rev-vdW-DF2 that found a state over 0.1 eV lower (3% of a mean formation energy) in 6 of them, by at most 0.8 eV. The larger ones among them had had about 50 to 65 starts on PET-MAD, where later ones have 112."], "first_starts_that_became_something_else_on_PET-MAD": {"Al* + H*": 20}, "formation_energy_eV": {"reaction": "Al(solid) + 0.5 H2(g) → AlH*", "rev-vdW-DF2": -1.39, "r²SCAN+rVV10": -1.53, "optB88-vdW": -1.45, "RPBE": -1.21, "range": "0.32 eV, 23% of their mean size (0.14 eV without RPBE)", "signs": "agree"}, "in_rev-vdW-DF2": {"bonded": "Al to 2 Al and 2 Ir", "bonds_to_the_slab_Å": {"Al1–Ir(s)": [2.46, 2.46], "Al1–Al(s)": [2.9, 2.92]}, "own_bonds_Å": {"Al1–H2": 1.59}, "bader_charge_e": 1.21, "bader_charges_e": {"Al1": 1.9, "H2": -0.69}, "work_function_eV": {"clean": 5.22, "with_it": 5.16}, "d_band_centre_of_the_bonded_atoms_when_clean_eV": -1.69, "largest_move_of_a_slab_atom_Å": 0.12, "wavenumbers_cm-1": "135 182 335 393 453 1874", "structure_Å": "Al1 0.00 0.00 1.81; H2 0.00 0.00 3.40; Al(s) -1.79 1.27 -0.10; Al(s) 1.80 -1.27 -0.10; Ir(s) -0.86 -1.23 -0.15; Ir(s) 0.87 1.22 -0.15"}, "doubts": ["Some of these results are doubtful; see the notes after them."], "notes_on_the_results": {"doubts": ["In DFT 1 of its 2 starts didn't stay whole, and the lowest of those became Al* + H*, so this minimum may be a high and short-lived one, whose energy is no guide to how strongly the face binds it."]}, "run_times": ["a search for a fragment's poses with the learned potential PET-MAD (66 atoms): 151 s on 16 vCPUs (Intel Xeon).", "relaxations with a learned potential, and not DFT (66 atoms): 5 s on one shared H100.", "rev-vdW-DF2 relaxation of a slab, 3 runs (64 to 66 atoms): 18 to 32 s each on 16 vCPUs (AMD EPYC).", "rev-vdW-DF2 single point on a slab, with a search for lower electronic states, 3 runs (64 to 66 atoms): 18 to 177 s each on 16 vCPUs (AMD EPYC).", "r²SCAN+rVV10 single point on a slab, with a search for lower electronic states, 2 runs (64 to 66 atoms): 67 to 77 s each on 16 vCPUs (AMD EPYC).", "optB88-vdW single point on a slab, with a search for lower electronic states, 2 runs (64 to 66 atoms): 24 to 25 s each on 16 vCPUs (AMD EPYC).", "RPBE single point on a slab, with a search for lower electronic states, 2 runs (64 to 66 atoms): 18 to 62 s each on 16 vCPUs (AMD EPYC).", "rev-vdW-DF2 force constants of an adsorbate by finite differences in the DFT code (66 atoms): 122 s on 16 vCPUs (AMD EPYC)."]}